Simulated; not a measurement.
{"defect": "a vacancy of O", "passivant": "2 H", "place": "2.5 Å into the monoclinic HfO₂ from interface 1, monoclinic HfO₂(001) under amorphous SiO₂", "stack": "monoclinic HfO₂(001) on amorphous SiO₂", "series": ["the passivants of one O vacancy (at O114, a vacancy of O) in a stack of monoclinic HfO₂(001) on amorphous SiO₂, by the passivant", "2 H at the O vacancy of monoclinic HfO₂ in a stack of monoclinic HfO₂(001) on amorphous SiO₂, by its depth at interface 1, monoclinic HfO₂(001) under amorphous SiO₂"], "model": "The clean cell has 267 atoms and is 11.5 × 11.6 Å in the plane. It repeats 13 Å of monoclinic HfO₂ and 14 Å of amorphous SiO₂, with no vacuum. The periodic stack has 13 Å of monoclinic HfO₂(001), at its own lattice, and 14 Å of amorphous SiO₂, with two abrupt interfaces and no hydrogen. The glass was melted and quenched between the crystal's faces, with springs to keep the crystal whole, on the learned potential NEP89, and then annealed on the learned potential PET-MAD, while a restraint kept the layers from polarising along the normal. This one was chosen from 8 that r²SCAN relaxed, by their energies, gaps, built-in fields and odd coordinations. r²SCAN aged it by keeping whichever of 377 local disturbances lowered it, and relaxed its atoms and its period. It is one model of many possible local structures.", "method": "Plane-wave PAW DFT in our DFT code, with waves that fade out about a cutoff of 510 eV and end at 561, the one k-point (¼, ¼, ¼) and 0.01 eV of Gaussian smearing. The meta-GGA r²SCAN and the screened hybrid HSE06 each relaxed all the atoms, at a fixed lattice. The learned potential PET-MAD, which knows no charge, relaxed 40 starts of the bare defect and 104 with the passivant, and proposed their forms. Rough neutral single points, and then the relaxed states' orbitals, suggested which charges could be stable with the Fermi level between about -0.3 and 5.9 eV on HSE06's scale below. No charge past ±4 was tried, nor past ±2 in a cell that differs from the clean one only by an O atom or an added H. r²SCAN relaxed the likeliest forms, and any that were built by rule, with the charge +2, +1, 0, −1 or −2 when bare and +4, +3, +2, +1, 0, −1 or −2 with the passivant. In each charge that the bare defect or the passivated one held, it also relaxed any new form among the lowest two that another learned potential found from those forms and 32 or more distortions. For the bare and the passivated defect that search had two rounds, whose starts and forms are counted together, repeats included. The second had more and other distortions, and handed up to twice as many forms to r²SCAN. HSE06 relaxed the lowest of them, and further starts. Each charge's lowest state was then solved again with a free spin and a search for lower electronic states. A charge counts only if it stays at the defect, and its periodic images are removed by this study's own solution of Komsa and Pasquarello's model for layered dielectrics. The single points are only of the charges that HSE06 holds. So small a cell can't show a shallow level. A layer's band edges are calculated apart, in the same functional on a k-mesh, and lined up by the potential at its inner atoms. They are the bulk material's, and lack a thin layer's confinement, though a monolayer's are those of the lone sheet. A crystal's have r²SCAN's shift from spin–orbit coupling, which nothing else has, and a glass's lie in the tails of its bands. No energy has vibrations or temperature.", "known_errors": "Against 10 measured activation energies of H₂'s reaction with dangling bonds and of the H's loss, with zero-point terms, HSE06 was 0.35 eV off on average (16% of their size). That missed our marks, but beat predicting no change between like cases. The others' mean misses were: HISS 0.36 eV (17%), r²SCAN 0.39 eV (18%). At the Si and Ge of a channel, its barriers counted from H₂ in the gas were on average 0.33 eV too low (21%), and its energies to free an H atom 0.48 eV too high (18%). Some of the measured barriers count from H₂ dissolved in the oxide, which could move that first error by 0.1 eV (6%) either way. Those are all in Si, SiGe, SiC or SiO₂, and no other material's, passivant's or step's energy was checked. r²SCAN's anharmonic X–H stretches were on average 2.6% from 12 measured ones, some of them on free surfaces. That failed our check, as it did no better between like cases than predicting no change. Against 10 measured levels of dangling bonds at Si and SiC under SiO₂, HSE06 was 0.58 eV off on average (28% of the gap). That failed our check, as it did no better between like cases than predicting no change. On Si its +1/0 levels were on average 0.31 eV too low (28%), and its 0/−1 levels 0.13 eV too high (12%). On SiC those of a C adatom over a second-layer C, which may not be the measured centre, were 2.01 eV too high (62%). Against 46 measured levels of main-group defects in bulk crystals, placed in the middle of such stacks' channels, HSE06 gave a value for 43, and was 0.13 eV off on average (7% of the gap). That missed our marks, but beat predicting no change between like cases. Against 24 measured levels of transition metals placed likewise, HSE06 was 0.18 eV off on average (13% of the gap). That passed our check. Against 9 measured levels in insulators, which are less surely assigned, HSE06 gave a value for 7, and was 0.54 eV off on average (8% of the insulator's calculated gap), mostly too low. That missed our marks, but beat predicting no change between like cases. Against 36 measured valence offsets at insulators, HSE06 was 0.73 eV off on average (36% of their size), mostly too low. That missed our marks, but beat predicting no change between like cases. HSE06's isotropic hyperfine couplings were a median of 22% from 9 measured ones. That missed our marks, but beat predicting no change between like cases. This stack's HSE06 barrier for holes from monoclinic HfO₂ into amorphous SiO₂, as a mean over its interfaces, is 0.44 eV (43%) under the median of 2 laboratories' measurements. A 4×4 k-mesh moved r²SCAN's formation energies of seven defects by up to 0.03 eV (about 1%) in a stack on Si that is 12 Å wide, and a Si vacancy's by 0.18 eV (about 5%) in one of 11 Å. The search for forms had one round unless the method says two, and it can miss a lower one, above all in a glass. After one round, a harder search put some charge over 0.1 eV lower in r²SCAN in 18 of 70 random defects, by 0.55 eV on average (19% of those formation energies) and up to 1.3. After two, a third round did so in 8 of 50 others, by 0.47 eV on average (23% of those formation energies) and up to 1.0. A state with fewer than two unpaired electrons had our DFT code's light search for lower electronic states, and its standard one lowered none of 180 such states. In 139 defects, VASP's r²SCAN levels on the same structures differed by 0.02 eV on average (0.8% of the first layer's HSE06 gap). In 73 cases drawn at random, a wider search from another seed found a passivated form over 0.1 eV lower in r²SCAN for 21, by up to 3.44 eV (74% of its binding energy). In 69 cases, VASP's r²SCAN binding energy on the same structures differed by 0.03 eV on average (0.5%).", "notes": ["In HSE06's charge +4 the passivant has left the vacancy's neighbours, and bonds only to O191 and O241. That charge's energies and levels are those of the open vacancy with the passivant beside it.", "In HSE06's charge +3 the passivant has left the vacancy's neighbours, and bonds only to O191 and O241. That charge's energies and levels are those of the open vacancy with the passivant beside it.", "The lone interstitial: In HSE06's charge +1 it brings the new bond O88–H268. In HSE06's charge −1 it brings the new bonds Hf23–H268, Hf33–H268 and Hf38–H268.", "With the passivant: In charge +4 it lies 0.5 Å into the monoclinic HfO₂ from interface 1, monoclinic HfO₂(001) under amorphous SiO₂.", "With the passivant: In charge +3 it lies 0.7 Å into the monoclinic HfO₂ from interface 1, monoclinic HfO₂(001) under amorphous SiO₂."], "conventions": "Edges, levels and orbitals count from each functional's own valence edge of monoclinic HfO₂, where that layer comes nearest to the bare defect, though a lone interstitial inside that layer counts from the edge at its own place. A built-in field makes that edge vary with depth, which moves any energy that changes the charge. A binding energy is what it takes to remove the passivant, and a reaction energy is negative where passivation gives energy off. An energy at an edge or at mid-gap has the Fermi level there in monoclinic HfO₂, and each defect in its lowest held charge. Atoms keep their numbers in the clean stack, added ones follow those, and z runs across the layers. Each near atom is at its periodic image nearest the defect, so a bond may cross the cell's edge. An IAO charge is an atom's charge in our DFT code's intrinsic atomic orbitals.", "band_edges_eV": {"HSE06": {"monoclinic HfO₂": {"valence": 0.0, "conduction": 5.68}, "amorphous SiO₂": {"valence": -0.55, "conduction": 6.92}}, "HISS": {"monoclinic HfO₂": {"valence": 0.0, "conduction": 6.51}, "amorphous SiO₂": {"valence": -0.63, "conduction": 7.92}}, "TASK": {"monoclinic HfO₂": {"valence": 0.0, "conduction": 5.51}, "amorphous SiO₂": {"valence": -0.48, "conduction": 8.02}}, "r²SCAN": {"monoclinic HfO₂": {"valence": 0.0, "conduction": 4.58}, "amorphous SiO₂": {"valence": -0.45, "conduction": 5.91}}, "G₀W₀ from HSE06, in the bulk crystal, on HSE06's scale, with no like correction to the defect's levels": {"known_error": "G₀W₀'s edges aren't shown to be better than the hybrids'. It has no vertex terms or vibrations, its gap of Si is 1.41 eV, or 26% over the 1.12 measured at room temperature, and a start from r²SCAN made seven crystals' gaps 6 to 15% narrower.", "monoclinic HfO₂": {"valence": -0.84, "conduction": 5.76}}}, "binding_energy_eV": {"against 2 free H atoms": {"with both in charge +2": {"HSE06": 5.73, "HISS": 5.9, "r²SCAN": 5.85}, "with both in charge +1": {"HSE06": 4.9, "HISS": 4.99, "r²SCAN": 5.02}, "with both in charge 0": {"HSE06": 5.48, "HISS": 5.6, "r²SCAN": 5.73}, "with both in charge −1": {"HSE06": 5.29, "HISS": 5.42, "r²SCAN": 5.54}, "with both in charge −2": {"HSE06": 5.68, "HISS": 5.86, "r²SCAN": 5.84}, "at the valence edge": {"HSE06": 9.81, "HISS": 11.0, "r²SCAN": 8.31}, "at mid-gap": {"HSE06": 5.73, "HISS": 5.9, "r²SCAN": 5.85}, "at the conduction edge": {"HSE06": 5.68, "HISS": 5.86, "r²SCAN": 5.73}}, "against 2 separate atoms of interstitial H, as found at one place 4.7 Å into the monoclinic HfO₂": {"at the valence edge, where HSE06 gives that the charge +1": {"HSE06": -0.02, "r²SCAN": -0.05}, "at mid-gap, where HSE06 gives that the charge +1": {"HSE06": 1.58, "r²SCAN": 2.07}, "at the conduction edge, where HSE06 gives that the charge −1": {"HSE06": 0.63, "r²SCAN": 1.11}}}, "reaction_energy_at_mid-gap_eV": {"exchanging atoms with H₂ molecules": {"HSE06": -1.2, "HISS": -1.38, "r²SCAN": -1.18}}, "effect on the gap of monoclinic HfO₂": {"bare, it has a deep level in the gap; with the passivant, it has a deep level in the gap, but in charge +4 the passivant has left the vacancy": ["HSE06", "HISS", "TASK", "r²SCAN"]}, "lowest_held_charges_as_the_Fermi_level_rises_through_that_gap": {"bare": {"HSE06": ["+2", "0", "−1", "−2"], "HISS": ["+2", "0", "−1", "−2"], "TASK": ["+2", "0", "−1", "−2"], "r²SCAN": ["+2", "0", "−1"]}, "passivated": {"HSE06": ["+4", "+2", "0", "−2"], "HISS": ["+4", "+2", "0", "−2"], "TASK": ["+4", "+2", "0", "−2"], "r²SCAN": ["+4", "+2", "0", "−2"]}}, "charge_transition_levels_eV": {"bare": {"+2/+1, which are never the lowest together in HSE06": {"HSE06": 3.6, "HISS": 4.18, "TASK": 3.42, "r²SCAN": 2.81}, "+2/0": {"HSE06": 3.53, "HISS": 4.13, "TASK": 3.35, "r²SCAN": 2.78}, "+1/0, which are never the lowest together in HSE06": {"HSE06": 3.46, "HISS": 4.08, "TASK": 3.27, "r²SCAN": 2.75}, "0/−1": {"HSE06": 5.09, "HISS": 5.83, "TASK": 4.77, "r²SCAN": 4.26}, "−1/−2": {"HSE06": 5.5, "HISS": 6.29, "TASK": 5.16, "r²SCAN": 4.69}}, "passivated": {"+4/+3, which are never the lowest together in HSE06": {"HSE06": 2.67, "HISS": 3.17, "TASK": 2.53, "r²SCAN": 1.9}, "+4/+2": {"HSE06": 2.04, "HISS": 2.55, "TASK": 1.57, "r²SCAN": 1.23}, "+3/+2, which are never the lowest together in HSE06": {"HSE06": 1.42, "HISS": 1.93, "TASK": 0.6, "r²SCAN": 0.56}, "+2/+1, which are never the lowest together in HSE06": {"HSE06": 4.43, "HISS": 5.1, "TASK": 4.2, "r²SCAN": 3.63}, "+2/0": {"HSE06": 3.65, "HISS": 4.28, "TASK": 3.16, "r²SCAN": 2.83}, "+1/0, which are never the lowest together in HSE06": {"HSE06": 2.87, "HISS": 3.47, "TASK": 2.13, "r²SCAN": 2.03}, "0/−1, which are never the lowest together in HSE06": {"HSE06": 5.28, "HISS": 6.0, "TASK": 5.05, "r²SCAN": 4.45}, "0/−2": {"HSE06": 5.2, "HISS": 5.93, "TASK": 4.94, "r²SCAN": 4.42}, "−1/−2, which are never the lowest together in HSE06": {"HSE06": 5.11, "HISS": 5.85, "TASK": 4.83, "r²SCAN": 4.39}}}, "agreement_of_the_functionals": {"spread_of_the_binding_energy_at_mid-gap": "0.17 eV, or 3% of HSE06's binding energy", "all_give_the_reaction_with_the_elements_one_sign": true}, "bare_at_mid-gap_in_HSE06": [{"charge": "+2", "net_spin_moment_mu_B": 0, "atoms": [{"atom": "Hf49", "bonds_angstrom": {"O191": 1.901, "O124": 1.971, "O108": 2.008, "O141": 2.097, "O244": 2.294, "O146": 2.793}, "iao_charge": 1.6, "iao_charge_in_the_clean_stack": 1.58}, {"atom": "Hf33", "bonds_angstrom": {"O89": 1.999, "O92": 2.025, "O52": 2.064, "O108": 2.084, "O79": 2.129, "O70": 2.141}, "iao_charge": 1.51, "iao_charge_in_the_clean_stack": 1.54}, {"atom": "Hf42", "bonds_angstrom": {"O241": 1.881, "O122": 1.971, "O92": 2.028, "O244": 2.119, "O233": 2.146, "O109": 2.561}, "iao_charge": 1.53, "iao_charge_in_the_clean_stack": 1.53}, {"atom": "Hf38", "bonds_angstrom": {"O85": 1.946, "O97": 2.036, "O121": 2.07, "O79": 2.112, "O109": 2.125, "O61": 2.209}, "iao_charge": 1.52, "iao_charge_in_the_clean_stack": 1.54}, {"atom": "Hf43", "bonds_angstrom": {"O129": 1.985, "O93": 2.061, "O253": 2.061, "O111": 2.122, "O133": 2.231, "O141": 2.288}, "iao_charge": 1.62, "iao_charge_in_the_clean_stack": 1.63}, {"atom": "O108", "bonds_angstrom": {"Hf49": 2.008, "Hf33": 2.084, "Hf39": 2.38}, "bond_angles_degrees": [99.1, 103.7, 151.0], "iao_charge": -0.8, "iao_charge_in_the_clean_stack": -0.82}], "distances_across_the_defect_angstrom": {"Hf33–Hf42": 3.69, "Hf33–Hf38": 3.7, "Hf49–Hf42": 3.76, "Hf49–Hf33": 3.96, "Hf42–Hf38": 4.12, "Hf49–Hf38": 4.38}, "new_bonds_angstrom": {"Hf49–O146": 2.79}, "broken_bonds_angstrom": {"Hf43–O108": 3.3}, "largest_move_of_a_host_atom_angstrom": {"within 5 Å": 0.88, "beyond": 0.27}, "localised_orbitals": [{"eV": 5.16, "spin": "both", "filling": 0.0, "share_on_the_near_atoms": 0.73, "largest_shares": {"Hf42": 0.14, "Hf49": 0.13, "O108": 0.11, "O244": 0.07}}], "included_correction_for_periodic_images_eV": 0.12}], "passivated_in_HSE06": [{"charge": "+4", "net_spin_moment_mu_B": 0, "atoms": [{"atom": "H268", "bonds_angstrom": {"O191": 0.974}, "iao_charge": 0.38}, {"atom": "H269", "bonds_angstrom": {"O241": 0.981}, "iao_charge": 0.4}, {"atom": "Hf49", "bonds_angstrom": {"O124": 1.934, "O108": 1.948, "O141": 2.005, "O191": 2.05, "O244": 2.318}, "iao_charge": 1.61, "iao_charge_in_the_clean_stack": 1.58}, {"atom": "Hf33", "bonds_angstrom": {"O89": 1.989, "O52": 2.031, "O92": 2.061, "O108": 2.103, "O79": 2.116, "O70": 2.128}, "iao_charge": 1.52, "iao_charge_in_the_clean_stack": 1.54}, {"atom": "Hf42", "bonds_angstrom": {"O122": 1.94, "O92": 1.991, "O241": 2.047, "O233": 2.125, "O244": 2.151, "O109": 2.27}, "iao_charge": 1.57, "iao_charge_in_the_clean_stack": 1.53}, {"atom": "Hf38", "bonds_angstrom": {"O85": 1.948, "O97": 2.063, "O79": 2.087, "O121": 2.098, "O109": 2.123, "O61": 2.204}, "iao_charge": 1.53, "iao_charge_in_the_clean_stack": 1.54}, {"atom": "Hf43", "bonds_angstrom": {"O129": 1.983, "O93": 2.053, "O253": 2.057, "O111": 2.116, "O133": 2.215, "O141": 2.36}, "iao_charge": 1.63, "iao_charge_in_the_clean_stack": 1.63}, {"atom": "O108", "bonds_angstrom": {"Hf49": 1.948, "Hf33": 2.103, "Hf39": 2.394}, "bond_angles_degrees": [99.3, 104.4, 148.8], "iao_charge": -0.77, "iao_charge_in_the_clean_stack": -0.82}], "distances_across_the_defect_angstrom": {"Hf33–Hf38": 3.7, "Hf33–Hf42": 3.72, "Hf49–Hf42": 3.75, "Hf49–Hf33": 3.9, "Hf42–Hf38": 3.97, "Hf49–Hf38": 4.29}, "new_bonds_angstrom": {"O191–H268": 0.97, "O241–H269": 0.98}, "broken_bonds_angstrom": {"Hf43–O108": 3.24}, "largest_move_of_a_host_atom_angstrom": {"within 5 Å": 0.82, "beyond": 0.19}, "localised_orbitals": [{"eV": 4.2, "spin": "both", "filling": 0.0, "share_on_the_near_atoms": 0.76, "largest_shares": {"Hf49": 0.19, "Hf42": 0.14, "O108": 0.11, "O244": 0.09}}, {"eV": 5.22, "spin": "both", "filling": 0.0, "share_on_the_near_atoms": 0.39, "largest_shares": {"Hf49": 0.13, "Hf42": 0.08, "Hf44": 0.04, "O108": 0.04}}, {"eV": 5.25, "spin": "both", "filling": 0.0, "share_on_the_near_atoms": 0.36, "largest_shares": {"Hf49": 0.13, "Hf42": 0.06, "Hf37": 0.05, "Hf32": 0.04}}], "included_correction_for_periodic_images_eV": 0.81}, {"charge": "+3", "net_spin_moment_mu_B": 1, "atoms": [{"atom": "H268", "bonds_angstrom": {"O191": 0.982}, "iao_charge": 0.38}, {"atom": "H269", "bonds_angstrom": {"O241": 0.965}, "iao_charge": 0.41}, {"atom": "Hf49", "bonds_angstrom": {"O124": 1.968, "O141": 2.007, "O191": 2.068, "O108": 2.093, "O244": 2.275}, "iao_charge": 1.42, "iao_charge_in_the_clean_stack": 1.58}, {"atom": "Hf33", "bonds_angstrom": {"O89": 2.004, "O92": 2.043, "O52": 2.065, "O79": 2.118, "O108": 2.155, "O70": 2.167}, "iao_charge": 1.46, "iao_charge_in_the_clean_stack": 1.54}, {"atom": "Hf42", "bonds_angstrom": {"O122": 1.966, "O92": 2.037, "O241": 2.074, "O233": 2.136, "O244": 2.173, "O109": 2.202}, "iao_charge": 1.45, "iao_charge_in_the_clean_stack": 1.53}, {"atom": "Hf38", "bonds_angstrom": {"O85": 1.957, "O97": 2.057, "O79": 2.084, "O121": 2.096, "O109": 2.138, "O61": 2.228}, "iao_charge": 1.48, "iao_charge_in_the_clean_stack": 1.54}], "distances_across_the_defect_angstrom": {"Hf49–Hf42": 3.42, "Hf49–Hf33": 3.53, "Hf33–Hf42": 3.58, "Hf33–Hf38": 3.64, "Hf42–Hf38": 3.71, "Hf49–Hf38": 4.01}, "new_bonds_angstrom": {"O191–H268": 0.98, "O241–H269": 0.97}, "largest_move_of_a_host_atom_angstrom": {"within 5 Å": 0.2, "beyond": 0.11}, "hirshfeld_spins": {"Hf49": 0.33, "Hf42": 0.19, "Hf33": 0.12, "Hf38": 0.09}, "hyperfine_couplings_MHz": [{"atom": "Hf49", "isotope": "Hf-177", "isotropic": 226.3, "principal_values": [209.6, 215.5, 253.9]}, {"atom": "Hf42", "isotope": "Hf-177", "isotropic": 39.0, "principal_values": [29.8, 32.8, 54.5]}, {"atom": "O108", "isotope": "O-17", "isotropic": -19.7, "principal_values": [-31.8, -14.0, -13.2]}, {"atom": "O92", "isotope": "O-17", "isotropic": -15.1, "principal_values": [-28.1, -8.8, -8.5]}], "localised_orbitals": [{"eV": 1.4, "spin": "up", "filling": 1.0, "share_on_the_near_atoms": 0.85, "largest_shares": {"Hf49": 0.28, "Hf42": 0.13, "O92": 0.08, "O108": 0.08}}, {"eV": 3.51, "spin": "down", "filling": 0.0, "share_on_the_near_atoms": 0.84, "largest_shares": {"Hf49": 0.26, "Hf42": 0.15, "Hf33": 0.1, "O92": 0.07}}, {"eV": 4.68, "spin": "up", "filling": 0.0, "share_on_the_near_atoms": 0.74, "largest_shares": {"Hf49": 0.27, "Hf42": 0.13, "O108": 0.07, "Hf38": 0.05}}, {"eV": 4.99, "spin": "down", "filling": 0.0, "share_on_the_near_atoms": 0.58, "largest_shares": {"Hf49": 0.18, "Hf42": 0.13, "O108": 0.05, "Hf48": 0.04}}], "included_correction_for_periodic_images_eV": 0.48}, {"charge": "+2", "net_spin_moment_mu_B": 0, "atoms": [{"atom": "H268", "bonds_angstrom": {"O241": 0.965}, "iao_charge": 0.41}, {"atom": "H269", "bonds_angstrom": {"Hf49": 2.038, "Hf42": 2.211, "Hf33": 2.337, "Hf38": 2.452}, "bond_angles_degrees": [98.5, 102.1, 104.6, 109.8, 111.0, 127.7], "iao_charge": -0.31}, {"atom": "Hf49", "bonds_angstrom": {"O191": 1.919, "O124": 1.981, "H269": 2.038, "O141": 2.053, "O108": 2.214, "O244": 2.308}, "iao_charge": 1.53, "iao_charge_in_the_clean_stack": 1.58}, {"atom": "Hf33", "bonds_angstrom": {"O89": 2.011, "O92": 2.04, "O52": 2.092, "O79": 2.13, "O108": 2.155, "O70": 2.167, "H269": 2.337}, "iao_charge": 1.51, "iao_charge_in_the_clean_stack": 1.54}, {"atom": "Hf42", "bonds_angstrom": {"O122": 1.967, "O92": 2.043, "O241": 2.084, "O244": 2.141, "O233": 2.141, "O109": 2.204, "H269": 2.211}, "iao_charge": 1.52, "iao_charge_in_the_clean_stack": 1.53}, {"atom": "Hf38", "bonds_angstrom": {"O85": 1.962, "O97": 2.036, "O121": 2.075, "O79": 2.108, "O109": 2.152, "O61": 2.233, "H269": 2.452}, "iao_charge": 1.5, "iao_charge_in_the_clean_stack": 1.54}], "distances_across_the_defect_angstrom": {"Hf49–Hf42": 3.48, "Hf33–Hf42": 3.54, "Hf49–Hf33": 3.61, "Hf33–Hf38": 3.63, "Hf42–Hf38": 3.69, "Hf49–Hf38": 4.03}, "new_bonds_angstrom": {"Hf33–H269": 2.34, "Hf38–H269": 2.45, "Hf42–H269": 2.21, "Hf49–H269": 2.04, "O241–H268": 0.96}, "largest_move_of_a_host_atom_angstrom": {"within 5 Å": 0.19, "beyond": 0.09}, "localised_orbitals": [{"eV": 5.03, "spin": "both", "filling": 0.0, "share_on_the_near_atoms": 0.75, "largest_shares": {"Hf49": 0.2, "H269": 0.14, "Hf42": 0.12, "O108": 0.06}}, {"eV": 5.4, "spin": "both", "filling": 0.0, "share_on_the_near_atoms": 0.35, "largest_shares": {"Hf48": 0.09, "Hf42": 0.09, "Hf32": 0.05, "Hf49": 0.05}}, {"eV": 5.52, "spin": "both", "filling": 0.0, "share_on_the_near_atoms": 0.39, "largest_shares": {"Hf48": 0.13, "Hf42": 0.12, "Hf43": 0.04, "Hf49": 0.04}}], "included_correction_for_periodic_images_eV": 0.19, "near_atoms_angstrom": {"H269": [-0.13, 0.42, -0.17], "Hf49": [-1.43, -0.44, 1.15], "Hf42": [1.83, 0.75, 0.81], "O108": [-0.82, -1.94, -0.36], "Hf33": [0.42, -1.07, -1.88], "O92": [2.05, -0.31, -0.92], "O244": [0.26, 0.67, 2.27], "O79": [-0.45, 0.68, -2.72], "O109": [1.39, 2.48, -0.48], "Hf38": [-0.48, 2.43, -1.53], "O191": [-2.13, 1.31, 1.53], "O241": [2.25, -1.07, 1.74], "O97": [-2.42, 1.97, -1.09], "O124": [-3.16, -1.0, 0.39], "O141": [-1.25, -2.16, 2.26], "H268": [1.93, -1.09, 2.65], "O121": [-0.82, 3.41, 0.26], "O70": [-1.26, -1.86, -2.99], "O89": [1.39, -2.82, -2.11], "O233": [2.09, 2.43, 2.1], "O122": [3.72, 1.11, 0.4], "O52": [1.49, -0.7, -3.64], "O129": [1.45, -3.69, 0.77], "Hf43": [-0.54, -3.96, 0.9], "O61": [1.05, 2.81, -3.1], "Hf47": [3.25, -2.97, 1.58], "O85": [-0.89, 4.2, -2.27]}}, {"charge": "+1", "net_spin_moment_mu_B": 1, "atoms": [{"atom": "H268", "bonds_angstrom": {"Hf49": 2.024, "Hf33": 2.238, "Hf38": 2.272, "Hf42": 2.335}, "bond_angles_degrees": [97.6, 98.1, 105.0, 107.2, 108.3, 134.6], "iao_charge": -0.29}, {"atom": "H269", "bonds_angstrom": {"O241": 0.971}, "iao_charge": 0.4}, {"atom": "Hf49", "bonds_angstrom": {"O191": 1.947, "H268": 2.024, "O124": 2.069, "O141": 2.073, "O244": 2.225, "O108": 2.272}, "iao_charge": 1.35, "iao_charge_in_the_clean_stack": 1.58}, {"atom": "Hf33", "bonds_angstrom": {"O89": 2.025, "O92": 2.031, "O52": 2.14, "O108": 2.141, "O79": 2.165, "O70": 2.201, "H268": 2.238}, "iao_charge": 1.45, "iao_charge_in_the_clean_stack": 1.54}, {"atom": "Hf42", "bonds_angstrom": {"O122": 2.034, "O92": 2.05, "O241": 2.091, "O244": 2.138, "O233": 2.184, "O109": 2.278, "H268": 2.335}, "iao_charge": 1.4, "iao_charge_in_the_clean_stack": 1.53}, {"atom": "Hf38", "bonds_angstrom": {"O85": 1.984, "O97": 2.036, "O121": 2.082, "O79": 2.11, "O109": 2.156, "O61": 2.242, "H268": 2.272}, "iao_charge": 1.48, "iao_charge_in_the_clean_stack": 1.54}], "distances_across_the_defect_angstrom": {"Hf49–Hf42": 3.3, "Hf33–Hf42": 3.44, "Hf49–Hf33": 3.46, "Hf33–Hf38": 3.58, "Hf42–Hf38": 3.71, "Hf49–Hf38": 3.97}, "new_bonds_angstrom": {"Hf33–H268": 2.24, "Hf38–H268": 2.27, "Hf42–H268": 2.33, "Hf49–H268": 2.02, "O241–H269": 0.97}, "largest_move_of_a_host_atom_angstrom": {"within 5 Å": 0.5, "beyond": 0.12}, "hirshfeld_spins": {"Hf49": 0.31, "Hf42": 0.26, "Hf33": 0.09}, "hyperfine_couplings_MHz": [{"atom": "Hf42", "isotope": "Hf-177", "isotropic": 64.8, "principal_values": [51.4, 57.8, 85.1]}, {"atom": "Hf49", "isotope": "Hf-177", "isotropic": -4.5, "principal_values": [-19.3, -11.6, 17.3]}, {"atom": "O108", "isotope": "O-17", "isotropic": -7.9, "principal_values": [-19.3, -2.7, -1.6]}, {"atom": "Hf38", "isotope": "Hf-177", "isotropic": 14.8, "principal_values": [12.5, 12.7, 19.2]}], "localised_orbitals": [{"eV": 3.69, "spin": "up", "filling": 1.0, "share_on_the_near_atoms": 0.86, "largest_shares": {"Hf49": 0.21, "Hf42": 0.18, "H268": 0.16, "O108": 0.07}}, {"eV": 5.34, "spin": "down", "filling": 0.0, "share_on_the_near_atoms": 0.74, "largest_shares": {"Hf49": 0.16, "H268": 0.13, "Hf42": 0.12, "Hf33": 0.1}}, {"eV": 5.54, "spin": "up", "filling": 0.0, "share_on_the_near_atoms": 0.61, "largest_shares": {"Hf49": 0.11, "H268": 0.11, "Hf42": 0.1, "Hf33": 0.08}}, {"eV": 5.66, "spin": "down", "filling": 0.0, "share_on_the_near_atoms": 0.45, "largest_shares": {"Hf42": 0.07, "H268": 0.07, "Hf38": 0.06, "Hf49": 0.06}}], "included_correction_for_periodic_images_eV": 0.05}, {"charge": "0", "net_spin_moment_mu_B": 0, "atoms": [{"atom": "H268", "bonds_angstrom": {"Hf49": 2.002, "Hf38": 2.187, "Hf33": 2.206}, "bond_angles_degrees": [108.0, 108.5, 141.6], "iao_charge": -0.3}, {"atom": "H269", "bonds_angstrom": {"Hf42": 1.95, "Hf49": 1.955}, "bond_angles_degrees": [117.4], "iao_charge": -0.26}, {"atom": "Hf49", "bonds_angstrom": {"O191": 1.947, "H269": 1.955, "H268": 2.002, "O124": 2.061, "O141": 2.08, "O244": 2.24, "O108": 2.31}, "iao_charge": 1.42, "iao_charge_in_the_clean_stack": 1.58}, {"atom": "Hf33", "bonds_angstrom": {"O92": 2.018, "O89": 2.028, "O52": 2.149, "O108": 2.149, "O79": 2.188, "H268": 2.206, "O70": 2.233}, "iao_charge": 1.5, "iao_charge_in_the_clean_stack": 1.54}, {"atom": "Hf42", "bonds_angstrom": {"O241": 1.89, "H269": 1.95, "O122": 2.051, "O92": 2.109, "O244": 2.154, "O233": 2.195, "O109": 2.605}, "iao_charge": 1.44, "iao_charge_in_the_clean_stack": 1.53}, {"atom": "Hf38", "bonds_angstrom": {"O85": 1.991, "O97": 2.048, "O121": 2.08, "O79": 2.12, "O109": 2.124, "H268": 2.187, "O61": 2.249}, "iao_charge": 1.49, "iao_charge_in_the_clean_stack": 1.54}], "distances_across_the_defect_angstrom": {"Hf49–Hf42": 3.34, "Hf49–Hf33": 3.42, "Hf33–Hf42": 3.52, "Hf33–Hf38": 3.55, "Hf49–Hf38": 3.96, "Hf42–Hf38": 3.96}, "new_bonds_angstrom": {"Hf33–H268": 2.21, "Hf38–H268": 2.19, "Hf42–H269": 1.95, "Hf49–H268": 2.0, "Hf49–H269": 1.95}, "largest_move_of_a_host_atom_angstrom": {"within 5 Å": 0.5, "beyond": 0.12}, "localised_orbitals": [{"eV": 0.58, "spin": "both", "filling": 1.0, "share_on_the_near_atoms": 0.88, "largest_shares": {"H269": 0.32, "H268": 0.11, "O241": 0.09, "O191": 0.07}}, {"eV": 5.91, "spin": "both", "filling": 0.0, "share_on_the_near_atoms": 0.5, "largest_shares": {"Hf33": 0.1, "H268": 0.07, "Hf49": 0.06, "Hf38": 0.04}}], "included_correction_for_periodic_images_eV": 0.0}, {"charge": "−1", "net_spin_moment_mu_B": 1, "atoms": [{"atom": "H268", "bonds_angstrom": {"Hf49": 2.06, "Hf38": 2.063, "Hf42": 2.278, "Hf33": 2.381}, "bond_angles_degrees": [91.7, 92.6, 97.9, 104.2, 121.4, 136.1], "iao_charge": -0.28}, {"atom": "H269", "bonds_angstrom": {"Hf49": 1.985, "Hf42": 2.007, "Hf33": 2.158}, "bond_angles_degrees": [100.8, 107.9, 110.2], "iao_charge": -0.24}, {"atom": "Hf49", "bonds_angstrom": {"O191": 1.956, "H269": 1.985, "O124": 2.049, "H268": 2.06, "O141": 2.125, "O244": 2.277, "O108": 2.472}, "iao_charge": 1.23, "iao_charge_in_the_clean_stack": 1.58}, {"atom": "Hf33", "bonds_angstrom": {"O92": 2.04, "O89": 2.07, "H269": 2.158, "O108": 2.174, "O79": 2.209, "O70": 2.241, "O52": 2.253, "H268": 2.381}, "iao_charge": 1.34, "iao_charge_in_the_clean_stack": 1.54}, {"atom": "Hf42", "bonds_angstrom": {"O241": 1.92, "H269": 2.007, "O122": 2.059, "O92": 2.09, "O244": 2.148, "O233": 2.215, "H268": 2.278, "O109": 2.547}, "iao_charge": 1.41, "iao_charge_in_the_clean_stack": 1.53}, {"atom": "Hf38", "bonds_angstrom": {"O85": 2.005, "O97": 2.062, "H268": 2.063, "O121": 2.086, "O79": 2.103, "O109": 2.136, "O61": 2.251}, "iao_charge": 1.46, "iao_charge_in_the_clean_stack": 1.54}], "distances_across_the_defect_angstrom": {"Hf49–Hf33": 3.19, "Hf49–Hf42": 3.27, "Hf33–Hf42": 3.37, "Hf33–Hf38": 3.51, "Hf42–Hf38": 3.79, "Hf49–Hf38": 3.82}, "new_bonds_angstrom": {"Hf33–H268": 2.38, "Hf33–H269": 2.16, "Hf38–H268": 2.06, "Hf42–H268": 2.28, "Hf42–H269": 2.01, "Hf49–H268": 2.06, "Hf49–H269": 1.99}, "largest_move_of_a_host_atom_angstrom": {"within 5 Å": 0.35, "beyond": 0.07}, "hirshfeld_spins": {"Hf49": 0.33, "Hf33": 0.24, "Hf39": 0.07, "O108": 0.07}, "hyperfine_couplings_MHz": [{"atom": "Hf49", "isotope": "Hf-177", "isotropic": 184.4, "principal_values": [174.8, 182.6, 195.9]}, {"atom": "Hf33", "isotope": "Hf-177", "isotropic": 79.9, "principal_values": [67.0, 74.1, 98.6]}, {"atom": "O108", "isotope": "O-17", "isotropic": -32.9, "principal_values": [-51.9, -23.5, -23.3]}, {"atom": "H268", "isotope": "H-1", "isotropic": 5.7, "principal_values": [-4.0, 0.1, 21.1]}], "localised_orbitals": [{"eV": 0.87, "spin": "up", "filling": 1.0, "share_on_the_near_atoms": 0.87, "largest_shares": {"H269": 0.28, "H268": 0.13, "O241": 0.11, "O108": 0.08}}, {"eV": 0.93, "spin": "down", "filling": 1.0, "share_on_the_near_atoms": 0.88, "largest_shares": {"H269": 0.27, "H268": 0.15, "O241": 0.1, "O108": 0.08}}, {"eV": 4.31, "spin": "up", "filling": 1.0, "share_on_the_near_atoms": 0.86, "largest_shares": {"Hf49": 0.24, "Hf33": 0.17, "H268": 0.14, "O108": 0.1}}, {"eV": 6.03, "spin": "down", "filling": 0.0, "share_on_the_near_atoms": 0.61, "largest_shares": {"Hf49": 0.13, "Hf33": 0.13, "H268": 0.08, "Hf39": 0.06}}], "included_correction_for_periodic_images_eV": 0.05}, {"charge": "−2", "net_spin_moment_mu_B": 0, "atoms": [{"atom": "H268", "bonds_angstrom": {"Hf42": 1.984, "Hf49": 2.0, "Hf33": 2.157}, "bond_angles_degrees": [97.3, 103.4, 105.7], "iao_charge": -0.23}, {"atom": "H269", "bonds_angstrom": {"Hf49": 1.95, "Hf33": 1.96, "Hf39": 2.266}, "bond_angles_degrees": [100.6, 102.1, 105.9], "iao_charge": -0.2}, {"atom": "Hf49", "bonds_angstrom": {"O191": 1.947, "H269": 1.95, "H268": 2.0, "O124": 2.084, "O141": 2.162, "O244": 2.245, "O108": 2.59}, "iao_charge": 1.19, "iao_charge_in_the_clean_stack": 1.58}, {"atom": "Hf33", "bonds_angstrom": {"H269": 1.96, "O92": 2.057, "O89": 2.143, "H268": 2.157, "O108": 2.179, "O79": 2.23, "O70": 2.265, "O52": 2.289}, "iao_charge": 1.2, "iao_charge_in_the_clean_stack": 1.54}, {"atom": "Hf42", "bonds_angstrom": {"O241": 1.981, "H268": 1.984, "O92": 2.075, "O122": 2.101, "O244": 2.166, "O233": 2.26, "O109": 2.441}, "iao_charge": 1.25, "iao_charge_in_the_clean_stack": 1.53}, {"atom": "Hf38", "bonds_angstrom": {"O85": 2.074, "O97": 2.075, "O79": 2.095, "O121": 2.102, "O109": 2.126, "O61": 2.284}, "iao_charge": 1.38, "iao_charge_in_the_clean_stack": 1.54}], "distances_across_the_defect_angstrom": {"Hf49–Hf33": 3.12, "Hf49–Hf42": 3.18, "Hf33–Hf42": 3.25, "Hf33–Hf38": 3.37, "Hf42–Hf38": 3.58, "Hf49–Hf38": 3.65}, "new_bonds_angstrom": {"Hf33–H268": 2.16, "Hf33–H269": 1.96, "Hf39–H269": 2.27, "Hf42–H268": 1.98, "Hf49–H268": 2.0, "Hf49–H269": 1.95}, "largest_move_of_a_host_atom_angstrom": {"within 5 Å": 0.37, "beyond": 0.08}, "localised_orbitals": [{"eV": 0.78, "spin": "both", "filling": 1.0, "share_on_the_near_atoms": 0.74, "largest_shares": {"O241": 0.23, "H268": 0.13, "O108": 0.1, "O191": 0.07}}, {"eV": 0.91, "spin": "both", "filling": 1.0, "share_on_the_near_atoms": 0.76, "largest_shares": {"H269": 0.18, "O124": 0.17, "O108": 0.11, "O255": 0.07}}, {"eV": 4.33, "spin": "both", "filling": 1.0, "share_on_the_near_atoms": 0.9, "largest_shares": {"Hf38": 0.14, "Hf42": 0.12, "Hf49": 0.12, "H268": 0.1}}], "included_correction_for_periodic_images_eV": 0.16}], "hydrogen's_vibrations_in_r²SCAN": {"charge": "+2", "stretches_with_only_that_bond's_atoms_moving_per_cm": [{"bond": "O241–H268", "length_angstrom": 0.968, "with_H": {"harmonic": 3723, "anharmonic_fundamental": 3551}, "with_D": {"harmonic": 2710, "anharmonic_fundamental": 2619}}], "harmonic_modes_of_its_H_with_all_other_atoms_held_per_cm": [515, 909, 915, 1050, 1357, 3620], "their_zero_point_energy_eV": {"H": 0.519, "D": 0.367}}, "higher_forms_with_the_passivant": {"charge +4": {"r²SCAN": [{"eV_higher": 0.21, "net_spin_moment_mu_B": 0, "new_bonds_angstrom": {"Hf49–O146": 2.74, "O191–H268": 0.97, "O241–H269": 0.99}, "broken_bonds_angstrom": {"Hf43–O108": 3.31}}, {"eV_higher": 0.43, "net_spin_moment_mu_B": 0, "new_bonds_angstrom": {"Hf42–O108": 2.8, "Hf49–O146": 2.37, "Hf49–O242": 2.76, "O108–H269": 0.98, "O241–H268": 0.98}, "broken_bonds_angstrom": {"Hf39–O108": 3.24, "Hf43–O108": 3.42}}, {"eV_higher": 1.1, "net_spin_moment_mu_B": 0, "new_bonds_angstrom": {"Hf49–O146": 2.76, "O92–H268": 0.98, "O133–Si171": 1.66, "O244–H269": 0.98}, "broken_bonds_angstrom": {"Hf32–O109": 2.89, "Hf43–O108": 3.07, "Si171–O248": 2.68}}, {"eV_higher": 1.23, "net_spin_moment_mu_B": 0, "new_bonds_angstrom": {"Hf49–O146": 2.35, "O92–H269": 0.98, "O108–H268": 0.98}, "broken_bonds_angstrom": {"Hf39–O108": 3.32, "Hf43–O108": 3.51}}]}, "charge +2": {"r²SCAN": [{"eV_higher": 0.64, "net_spin_moment_mu_B": 0, "new_bonds_angstrom": {"Hf33–H268": 2.3, "Hf42–H268": 2.15, "Hf49–H268": 1.99, "O124–H269": 0.97}}, {"eV_higher": 0.73, "net_spin_moment_mu_B": 0, "new_bonds_angstrom": {"Hf33–H269": 2.35, "Hf38–H269": 2.44, "Hf42–H269": 2.2, "Hf49–H269": 2.03, "O241–H268": 0.98}}, {"eV_higher": 0.84, "net_spin_moment_mu_B": 0, "new_bonds_angstrom": {"Hf33–H269": 2.28, "Hf42–H269": 2.24, "Hf49–H269": 2.03, "O117–H268": 1.01}}, {"eV_higher": 1.03, "net_spin_moment_mu_B": 0, "new_bonds_angstrom": {"Hf33–H269": 2.31, "Hf38–H269": 2.47, "Hf42–H269": 2.24, "Hf49–H269": 2.02, "O129–H268": 0.99}}, {"eV_higher": 1.06, "net_spin_moment_mu_B": 0, "new_bonds_angstrom": {"Hf33–H269": 2.34, "Hf42–H269": 2.23, "Hf49–H269": 2.05, "O92–H268": 0.98}}, {"eV_higher": 1.13, "net_spin_moment_mu_B": 0, "new_bonds_angstrom": {"Hf33–H269": 2.17, "Hf38–H269": 2.45, "Hf42–H269": 2.32, "Hf49–H269": 2.06, "O89–H268": 0.98}}, {"eV_higher": 1.54, "net_spin_moment_mu_B": 0, "new_bonds_angstrom": {"O191–H268": 0.99, "O241–H269": 0.97}}, {"eV_higher": 2.31, "net_spin_moment_mu_B": 0, "new_bonds_angstrom": {"O92–H269": 0.97, "O241–H268": 0.97}}, {"eV_higher": 3.23, "net_spin_moment_mu_B": 0, "new_bonds_angstrom": {"O92–H268": 0.98, "O244–H269": 0.98}}, {"eV_higher": 3.32, "net_spin_moment_mu_B": 0, "new_bonds_angstrom": {"O97–H269": 0.98, "O244–H268": 0.98}}]}, "charge +1": {"r²SCAN": [{"eV_higher": 1.53, "net_spin_moment_mu_B": 1, "new_bonds_angstrom": {"O191–H268": 0.98, "O241–H269": 0.97}}, {"eV_higher": 2.6, "net_spin_moment_mu_B": 1, "new_bonds_angstrom": {"O92–H269": 0.98, "O241–H268": 0.97}}, {"eV_higher": 2.91, "net_spin_moment_mu_B": 1, "new_bonds_angstrom": {"Hf49–H269": 2.4, "O97–H269": 1.04, "O133–Si171": 1.65, "O244–H268": 0.98}, "broken_bonds_angstrom": {"Si171–O248": 2.67}}, {"eV_higher": 3.39, "net_spin_moment_mu_B": 1, "new_bonds_angstrom": {"O92–H268": 0.98, "O244–H269": 0.98}}]}, "charge 0": {"r²SCAN": [{"eV_higher": 0.3, "net_spin_moment_mu_B": 0, "new_bonds_angstrom": {"Hf33–H268": 2.13, "Hf33–H269": 2.11, "Hf39–H269": 2.33, "Hf42–H268": 2.01, "Hf49–H268": 1.96, "Hf49–H269": 1.97}}, {"eV_higher": 1.32, "net_spin_moment_mu_B": 0, "new_bonds_angstrom": {"Hf33–H268": 2.45, "Hf42–H268": 1.93, "Hf49–H268": 2.01, "O241–H269": 0.97}}, {"eV_higher": 1.37, "net_spin_moment_mu_B": 0, "new_bonds_angstrom": {"Hf33–H268": 2.01, "Hf39–H268": 2.33, "Hf49–H268": 1.95, "O241–H269": 0.97}}, {"eV_higher": 2.3, "net_spin_moment_mu_B": 0, "new_bonds_angstrom": {"Hf33–H269": 1.99, "Hf39–H269": 2.39, "Hf49–H269": 1.95, "O92–H268": 0.97}}, {"eV_higher": 3.3, "net_spin_moment_mu_B": 0, "new_bonds_angstrom": {"Hf33–H269": 2.02, "Hf42–H269": 2.08, "Hf49–H269": 1.92, "O108–H268": 0.99}}, {"eV_higher": 3.61, "net_spin_moment_mu_B": 0, "new_bonds_angstrom": {"O191–H268": 0.98, "O241–H269": 0.97}}, {"eV_higher": 4.7, "net_spin_moment_mu_B": 0, "new_bonds_angstrom": {"O92–H269": 0.98, "O241–H268": 0.97}}, {"eV_higher": 5.52, "net_spin_moment_mu_B": 0, "new_bonds_angstrom": {"O97–H269": 0.98, "O244–H268": 0.98}}]}, "charge −1": {"HSE06": [{"eV_higher": 0.08, "net_spin_moment_mu_B": 1, "new_bonds_angstrom": {"Hf33–H268": 1.99, "Hf33–H269": 2.11, "Hf42–H269": 1.98, "Hf49–H268": 1.9, "Hf49–H269": 1.95}}], "r²SCAN": [{"eV_higher": 0.1, "net_spin_moment_mu_B": 1, "new_bonds_angstrom": {"Hf33–H268": 2.46, "Hf33–H269": 2.0, "Hf38–H268": 2.13, "Hf39–H269": 2.31, "Hf42–H268": 2.09, "Hf49–H268": 2.08, "Hf49–H269": 1.94}}]}, "charge −2": {"r²SCAN": [{"eV_higher": 0.14, "net_spin_moment_mu_B": 0, "new_bonds_angstrom": {"Hf33–H269": 1.96, "Hf38–H268": 2.0, "Hf39–H269": 2.35, "Hf42–H268": 2.1, "Hf49–H268": 2.09, "Hf49–H269": 1.91}}, {"eV_higher": 0.29, "net_spin_moment_mu_B": 0, "new_bonds_angstrom": {"Hf33–H268": 2.06, "Hf33–H269": 2.42, "Hf38–H269": 2.04, "Hf42–H268": 2.04, "Hf42–H269": 2.18, "Hf49–H268": 1.97, "Hf49–H269": 2.07}}, {"eV_higher": 0.34, "net_spin_moment_mu_B": 0, "new_bonds_angstrom": {"Hf33–H268": 1.85, "Hf33–H269": 1.99, "Hf38–H268": 1.88, "Hf49–H269": 1.96}}]}}, "run_times": ["r²SCAN relaxation in our DFT code, 36 runs (266 to 268 atoms): 128 to 1,549 s each on 16 vCPUs (AMD EPYC, Intel Xeon).", "search of the defect's forms with the learned potential PET-MAD, 6 runs (266 to 268 atoms): 150 to 982 s each on 16 vCPUs (AMD EPYC, Intel Xeon).", "r²SCAN single point with a search for lower states in our DFT code, 9 runs (266 to 268 atoms): 174 to 409 s each on 32 vCPUs (AMD EPYC, Intel Xeon).", "r²SCAN rough single points on the proposed forms in our DFT code, 16 runs (266 to 268 atoms): 46 to 595 s each on 16 vCPUs (AMD EPYC, AMD EPYC 9755, Intel Xeon, Intel Xeon Platinum 8488C).", "relaxations with a learned potential, and not DFT, 27 runs (266 to 268 atoms): 4 to 28 s each on one shared H100.", "HSE06 relaxation in our DFT code, 7 runs (266 to 267 atoms): 351 to 910 s each on 32 vCPUs (AMD EPYC, Intel Xeon).", "HSE06 single point with a search for lower states in our DFT code, 3 runs (267 to 268 atoms): 60 to 61 s each on one H200.", "HSE06 single point with a search for lower states in our DFT code, 5 runs (266 atoms): 1,370 to 3,904 s each on 32 vCPUs (AMD EPYC, AMD EPYC 9755, Intel Xeon).", "HISS single point with a search for lower states in our DFT code, 5 runs (266 atoms): 1,601 to 4,091 s each on 32 vCPUs (AMD EPYC 9755, Intel Xeon).", "HISS single point with a search for lower states in our DFT code (267 atoms): 89 s on one H200.", "TASK single point with a search for lower states in our DFT code, 5 runs (266 atoms): 228 to 1,447 s each on 32 vCPUs (AMD EPYC, Intel Xeon).", "TASK single point with a search for lower states in our DFT code (267 atoms): 20 s on one H200.", "r²SCAN relaxation in our DFT code, 73 runs (267 to 268 atoms): 14 to 58 s each on one H100.", "r²SCAN single point with a search for lower states in our DFT code, 7 runs (268 atoms): 18 to 30 s each on one H100.", "HSE06 relaxation in our DFT code, 8 runs (268 atoms): 23 to 54 s each on one H100.", "HSE06 single point with a search for lower states in our DFT code, 8 runs (268 atoms): 62 to 77 s each on one H100.", "HISS single point with a search for lower states in our DFT code, 7 runs (268 atoms): 80 to 93 s each on one H100.", "TASK single point with a search for lower states in our DFT code, 7 runs (268 atoms): 19 to 31 s each on one H100.", "r²SCAN displacements of hydrogen in our DFT code (268 atoms): 2,153 s on 16 vCPUs (AMD EPYC 9755).", "HSE06 relaxation in our DFT code, 5 runs (268 atoms): 22 to 36 s each on one H200."]}